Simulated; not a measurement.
{"formula": "Ca2Sb2S5", "space_group": "P2_1/c", "property": "band gap", "method": {"name": "HSE06, without phonons or spin–orbit coupling, but for the values that name the coupling", "program": "dft", "known_error": "In our tests on 150 semiconductors to which it gave 1 to 4 eV, HSE06 missed the measured gap by 0.3 eV on average, and was up to about 1 eV too narrow in ionic ones."}, "notes": ["The change that spin–orbit coupling makes to the gap is from HSE06 made self-consistent with it.", "In our tests on 16 gaps under 4 eV, HSE06 with the coupling was 0.2 eV narrower than measured on average, and it can be 1 eV narrower in an ionic crystal.", "Coordinates of k are in the reciprocal axes of the conventional cell."], "structure": {"cell": {"a": 15.04, "b": 5.689, "c": 11.33, "beta": 111.17}, "sites": [["Ca", "4e", 0.1059, 0.2211, 0.3068], ["Ca", "4e", 0.3342, 0.231, 0.1672], ["Sb", "4e", 0.124, 0.7421, 0.5721], ["Sb", "4e", 0.3846, 0.6596, 0.9467], ["S", "4e", 0.0976, 0.7225, 0.2754], ["S", "4e", 0.1209, 0.191, 0.0633], ["S", "4e", 0.2983, 0.7309, 0.1581], ["S", "4e", 0.3044, 0.2206, 0.4033], ["S", "4e", 0.4998, 0.0111, 0.6534]], "relaxed_in": "r²SCAN+rVV10", "starting_structure": "a measured one from the Crystallography Open Database"}, "values": {"band_gap_eV": 2.14, "gap_type": "direct", "valence_top_at": "zone-boundary point k = (0.5, 0.5, 0)", "conduction_bottom_at": "zone-boundary point k = (0.5, 0.5, 0)", "least_direct_gap_eV": 2.14, "band_gap_with_spin_orbit_eV": 2.09, "least_direct_gap_with_spin_orbit_eV": 2.09}, "ground_state": {"method": "r²SCAN+rVV10", "program": "dft", "energy_above_hull_meV_per_atom": 1, "band_gap_eV": 1.75, "band_gap_with_spin_orbit_eV": 1.7, "magnetic_order": "none"}, "notes_on_the_results": {"notes": ["The valence bands are as high at the zone-boundary point k = (0, 0.5, 0), to within 0.01 eV."]}, "run_times": {"this_property": ["HSE06 single point with band energies, 2 runs (36 atoms): 38 s (9 k-points, bands at 3 k-points) and 47 s (12 k-points, bands at 4 k-points) on 32 vCPUs (AMD EPYC).", "HSE06+SOC single point with band energies (36 atoms, 9 k-points, bands at 3 k-points): 12 min on 32 vCPUs (Intel Xeon).", "Together these used 7.2 vCPU-hours."]}}